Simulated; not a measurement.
{"formula": "AlP", "space_group": "F-43m", "property": "the optical frequencies, with the atoms that move in each", "method": {"name": "lattice dynamics at Γ, starting from the crystal as relaxed in r²SCAN", "program": "our DFT code", "run_in": "r²SCAN", "as_run": ["Our DFT code calculated the vibrations at Γ by perturbation theory in r²SCAN, for the relaxed crystal."], "in_general": "The harmonic frequencies at the zone centre of the primitive cell are calculated in the ground state's own method and magnetic order, for a metal or an insulator. They leave out the longitudinal shift, anharmonicity and the rest of the zone, so they can't show that a crystal is stable. Against 15 or more crystals' measurements, r²SCAN's and HSE06's highest frequency was typically 2 or 3% off, more if soft. Our DFT code gives the force constants, or VASP the forces on displaced atoms, from which our own scripts take them. The scripts impose the crystal's symmetry and the acoustic sum rule, and find the modes."}, "notes": ["Our DFT code calculated the vibrations at Γ by perturbation theory in r²SCAN, for the relaxed crystal."], "structure": {"cell": {"a": 5.479}, "sites": [["Al", "4a", 0, 0, 0], ["P", "4c", 0.25, 0.25, 0.25]], "relaxed_in": "r²SCAN", "starting_structure": "a measured one from the Crystallography Open Database"}, "values": {"lowest_optical_vibration_at_Γ_in_cm⁻¹": 439, "highest_vibration_at_Γ_without_the_longitudinal_shift_in_cm⁻¹": 439}, "notes_on_the_results": {"notes": ["Optical vibrations at Γ in cm⁻¹: 439 (×3). Its kinetic energy is 53% Al and 47% P. In a polar crystal these are the transverse frequencies.", "Each element's frequency in cm⁻¹, if one of its atoms moved in every primitive cell, all in step, with the other atoms held, as a root mean square over sites and directions: Al 321 and P 300. That leaves out the forces between an atom and its own copies, the nearest 3.9 Å away, so an atom that moved alone could be far faster. The root mean square of all the frequencies at Γ, with the three acoustic ones as zero, is 311 cm⁻¹."]}, "run_times": {"this_calculation": ["Our DFT code, r²SCAN DFPT Γ-point phonons with their ground state (2 atoms, 6×6×6 k-mesh): 3 s on 4 vCPUs (Intel Xeon)."]}}